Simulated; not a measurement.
{"material": "ErZn₁₂ on Si(111)", "family": "metallic compounds on silicon and germanium", "design": {"semiconductor": "Si", "face": "(111)", "contact": "ErZn12"}, "name": "ErZn₁₂ on Si(111)", "semiconductor": "Si", "semiconductor_face": "(111)", "contact": "ErZn12", "contact_structure": "relaxed from COD 1524775", "contact_space_group": "I4/mmm", "spin": "none, so any magnetic order is left out", "terminating_element": null, "segregated_element": null, "method": "Periodic cells of alternating semiconductor and contact, each with two interfaces and its own orientation of the contact, which takes the strain. The learned potential PET-MAD chose each cell's endings and arrangement. Our DFT code then relaxed all but the semiconductor's middle in r²SCAN (PAW, 480 eV). A barrier joins r²SCAN's Fermi level to the bulk's HSE06 band edges through the electrostatic potential in that middle, with spin–orbit coupling in the valence edge. It and the interface energy are means of the cell's two interfaces. The interface energy is against the bulk semiconductor and the strained contact, whose strain energy is the learned potential's, at the chemical potentials given, which are in the middle of any range that is left free, and against the pure element for any added atoms. That with no reservoir has each cell at the potentials that favour it least, of those that the two crystals allow. A relaxation has settled once its forces are under 0.12 eV/Å and the next step promises under 0.03 eV, or once they are under 0.35 eV/Å and two steps have gained under 0.03 eV.", "check_against_measurements": {"summary": "This method failed its comparison with measurements on such contacts. Against published barriers of 12 compound contacts on Si and Ge, half of them sputtered nitrides and most with one reading, it was 0.30 eV off (root mean square). The difference between two contacts was 0.36 eV off, which is worse than the 0.26 eV of predicting none, and had the right sign in only 7 of 18 pairs that differ by 0.2 eV or more. Three of the nitrides, including the worst miss, had an amorphous layer at the interface, which the calculation lacks, but it fails without them too. SiGe and interface energies are unchecked. So these values are this method's, and aren't known to be a real contact's.", "properties": {}}, "known_limit": "Where our DFT code holds a lanthanide's 4f shell in the core, it uses pslibrary's PAW files with an added f projector. That projector was set by agreement with VASP, so a repeat in VASP isn't wholly independent.", "notes": ["the 4f electrons of Er are held in the core, as for a trivalent atom", "every interface is clean and at 0 K; the search lets the outer 3 to 4 Å of each crystal mix, which for a reactive metal can take up most or all of the contact, as that may be only 11 Å thick", "the search is short and can miss the lowest arrangement, and the barriers have no image lowering or band bending", "the k-mesh is shifted to leave out the zone's centre, so states at a band's very edge aren't sampled; a negative barrier means that the Fermi level lies in the band, and its size is rough", "VASP supplied the band edges' small steps from the k-mesh to the true extrema, and the spin–orbit shift", "the learned potential was given Y in place of Er"], "electron_barrier_eV": 0.46, "hole_barrier_eV": 0.66, "hse06_band_gap_eV": 1.12, "interface_energy_J_per_m2": 0.8, "interface_energy_with_no_reservoir_J_per_m2": 1.13, "values_are": "means over the cells", "cells_without_a_result": 0, "barrier_standard_error_eV": 0.07, "barrier_standard_error_is": "from the 0.14 eV by which such a contact's cells usually scatter", "chemical_potentials_against_the_elements_eV": {"Si": 0.0, "Er": -1.35, "Zn": -0.11}, "cells": [{"contact_face": "(211)", "contact_strains_percent": [3.4, -1.3], "area_angstrom2": 64.1, "formula": "Er7Si80Zn51", "electron_barrier_eV": 0.43, "hole_barrier_eV": 0.68, "interface_energy_J_per_m2": 0.7, "k_mesh": [4, 4, 1], "largest_force_eV_per_angstrom": 0.057, "relaxation_settled": true, "thickest_mixed_layer_angstrom": 0.0, "contact_atoms": 58, "contact_atoms_over_3.6_angstrom_from_the_semiconductors": 43, "structure_from_the_learned_potential": {"lattice_angstrom": [[0.0, 6.662, 0.0], [-9.616, -3.331, 0.0], [-1.481, -0.843, 39.649]], "species": ["Zn", "Er", "Zn", "Zn", "Zn", "Zn", "Zn", "Zn", "Zn", "Zn", "Zn", "Zn", "Zn", "Zn", "Zn", "Zn", "Er", "Er", "Si", "Si", "Si", "Si", "Si", "Si", "Si", "Si", "Si", "Si", "Si", "Si", "Si", "Si", "Si", "Si", "Si", "Si", "Si", "Si", "Si", "Si", "Si", "Si", "Si", "Si", "Si", "Si", "Si", "Si", "Si", "Si", "Si", "Si", "Si", "Si", "Si", "Si", "Si", "Si", "Si", "Si", "Si", "Si", "Si", "Si", "Si", "Si", "Si", "Si", "Si", "Si", "Si", "Si", "Si", "Si", "Si", "Si", "Si", "Si", "Si", "Si", "Si", "Si", "Si", "Si", "Si", "Si", "Si", "Si", "Si", "Si", "Si", "Si", "Si", "Si", "Si", "Si", "Si", "Si", "Er", "Er", "Zn", "Zn", "Zn", "Zn", "Zn", "Zn", "Zn", "Zn", "Zn", "Zn", "Zn", "Zn", "Zn", "Er", "Zn", "Zn", "Zn", "Zn", "Zn", "Zn", "Zn", "Zn", "Zn", "Zn", "Zn", "Zn", "Er", "Zn", "Zn", "Zn", "Zn", "Zn", "Zn", "Zn", "Zn", "Zn", "Zn", "Zn"], "cartesian_positions_angstrom": [[-5.014, -0.635, -16.922], [-0.233, 4.353, -16.721], [-0.258, 1.051, -16.919], [-2.487, -0.048, -16.499], [-3.289, 4.248, -15.966], [-4.531, 1.759, -16.053], [-7.797, 3.026, -15.822], [-2.09, 2.121, -15.263], [-5.705, 4.305, -15.197], [-7.006, 0.027, -15.102], [-0.196, 2.701, -13.854], [-1.724, 4.708, -13.916], [-0.573, 0.23, -14.548], [-8.664, 1.602, -13.817], [-6.165, 2.032, -13.954], [-3.905, 3.119, -13.72], [-4.064, -0.157, -13.684], [-7.557, -2.15, -13.014], [-1.916, 5.513, -11.556], [-0.04, 2.272, -11.415], [-3.843, 2.244, -11.467], [-7.704, 2.119, -11.46], [-5.662, -1.068, -11.333], [-9.627, 3.326, -10.677], [-1.948, 3.352, -10.583], [-3.752, 0.03, -10.591], [-7.666, -0.039, -10.552], [-5.764, 3.322, -10.605], [-9.609, 3.33, -8.293], [-1.92, 3.336, -8.234], [-3.815, 0.009, -8.233], [-7.691, -0.008, -8.208], [-5.791, 3.326, -8.248], [-1.896, 1.116, -7.459], [-3.854, 4.437, -7.469], [-9.616, 1.121, -7.462], [-5.759, 1.108, -7.463], [-7.703, -2.232, -7.46], [-7.693, -2.221, -5.104], [-3.846, 4.442, -5.104], [-5.77, 1.11, -5.104], [0.0, 4.442, -5.104], [-1.923, 1.11, -5.104], [-5.77, -1.11, -4.318], [-1.923, 5.552, -4.318], [-3.846, 2.221, -4.318], [-7.693, 2.221, -4.318], [0.0, 2.221, -4.318], [-5.77, -1.11, -1.963], [-1.923, 5.552, -1.963], [-3.846, 2.221, -1.963], [-7.693, 2.221, -1.963], [0.0, 2.221, -1.963], [-3.846, 0.0, -1.178], [0.0, 6.662, -1.178], [-1.923, 3.331, -1.178], [-5.77, 3.331, -1.178], [-7.693, 0.0, -1.178], [-3.846, 0.0, 1.178], [0.0, 6.662, 1.178], [-1.923, 3.331, 1.178], [-5.77, 3.331, 1.178], [-7.693, 0.0, 1.178], [-1.923, 1.11, 1.963], [-7.693, -2.221, 1.963], [0.0, 4.442, 1.963], [-3.846, 4.442, 1.963], [-5.77, 1.11, 1.963], [-1.923, 1.11, 4.318], [-7.693, -2.221, 4.318], [0.0, 4.442, 4.318], [-3.846, 4.442, 4.318], [-5.77, 1.11, 4.318], [0.0, 2.221, 5.104], [-5.77, -1.11, 5.104], [-7.693, 2.221, 5.104], [-1.923, 5.552, 5.104], [-3.846, 2.221, 5.104], [-5.769, -1.112, 7.457], [-9.617, -1.102, 7.457], [-7.705, 2.228, 7.46], [-3.85, 2.208, 7.468], [-1.944, 5.548, 7.475], [-5.777, 3.327, 8.225], [-7.686, 0.007, 8.219], [-0.02, 0.011, 8.245], [-1.925, 3.319, 8.244], [-3.863, -0.009, 8.285], [-5.787, 3.325, 10.579], [-7.683, -0.016, 10.564], [-0.035, 0.041, 10.606], [-1.891, 3.296, 10.606], [-3.861, -0.028, 10.668], [-3.822, 4.368, 11.38], [-7.685, -2.205, 11.435], [-9.578, 1.134, 11.391], [-5.804, 1.122, 11.452], [-1.998, 1.118, 11.581], [-5.648, -1.35, 13.527], [-9.555, -2.981, 13.572], [-7.592, 1.22, 13.508], [-3.269, 3.383, 13.595], [-0.412, 3.909, 13.666], [-5.196, 1.814, 13.819], [-2.854, 0.872, 14.058], [-8.235, -0.737, 14.998], [-2.239, 5.122, 14.903], [-7.029, 3.149, 15.086], [-1.16, 2.662, 15.613], [-6.326, 0.679, 15.827], [-9.328, 1.78, 15.958], [-4.105, -0.704, 16.381], [-1.746, 0.324, 16.434], [-4.09, 2.618, 16.53], [-8.829, -2.458, 16.749], [-6.339, -1.777, 16.795], [-7.081, 2.477, 17.595], [-8.426, 0.048, 17.605], [-1.978, 4.534, 17.601], [-5.785, 0.285, 18.287], [-1.058, 2.033, 18.116], [-0.131, 6.025, 18.612], [-3.224, 0.564, 18.773], [-4.475, 4.813, 18.767], [-5.32, 2.41, 19.612], [-2.842, 3.033, 19.682], [-7.611, -1.97, 19.721], [-7.63, 1.32, 19.801], [-0.325, 3.604, 19.948], [-1.188, 1.234, 20.535], [-2.363, 5.476, 20.438], [-5.501, 0.008, 20.871], [-9.49, 2.411, 21.24], [-4.577, 4.193, 21.25], [-3.784, 1.624, 21.765], [-6.861, 2.676, 21.915], [-8.252, 0.304, 22.121], [-9.01, -2.127, 22.512]]}, "structure_relaxed_in_r2scan": {"lattice_angstrom": [[0.0, 6.662, 0.0], [-9.616, -3.331, 0.0], [-1.473, -0.874, 39.662]], "species": ["Zn", "Er", "Zn", "Zn", "Zn", "Zn", "Zn", "Zn", "Zn", "Zn", "Zn", "Zn", "Zn", "Zn", "Zn", "Zn", "Er", "Er", "Si", "Si", "Si", "Si", "Si", "Si", "Si", "Si", "Si", "Si", "Si", "Si", "Si", "Si", "Si", "Si", "Si", "Si", "Si", "Si", "Si", "Si", "Si", "Si", "Si", "Si", "Si", "Si", "Si", "Si", "Si", "Si", "Si", "Si", "Si", "Si", "Si", "Si", "Si", "Si", "Si", "Si", "Si", "Si", "Si", "Si", "Si", "Si", "Si", "Si", "Si", "Si", "Si", "Si", "Si", "Si", "Si", "Si", "Si", "Si", "Si", "Si", "Si", "Si", "Si", "Si", "Si", "Si", "Si", "Si", "Si", "Si", "Si", "Si", "Si", "Si", "Si", "Si", "Si", "Si", "Er", "Er", "Zn", "Zn", "Zn", "Zn", "Zn", "Zn", "Zn", "Zn", "Zn", "Zn", "Zn", "Zn", "Zn", "Er", "Zn", "Zn", "Zn", "Zn", "Zn", "Zn", "Zn", "Zn", "Zn", "Zn", "Zn", "Zn", "Er", "Zn", "Zn", "Zn", "Zn", "Zn", "Zn", "Zn", "Zn", "Zn", "Zn", "Zn"], "cartesian_positions_angstrom": [[-5.017, -0.614, -16.904], [-0.232, 4.399, -16.721], [-0.273, 1.042, -16.914], [-2.482, -0.046, -16.434], [-3.299, 4.279, -15.956], [-4.508, 1.781, -16.044], [-7.816, 3.085, -15.8], [-2.068, 2.177, -15.264], [-5.72, 4.358, -15.129], [-7.065, -0.006, -15.08], [-0.158, 2.703, -13.87], [-1.725, 4.707, -13.92], [-0.604, 0.237, -14.539], [-8.689, 1.645, -13.829], [-6.175, 2.027, -14.017], [-3.902, 3.112, -13.706], [-4.073, -0.148, -13.682], [-7.556, -2.176, -12.965], [-1.917, 5.503, -11.565], [-0.031, 2.263, -11.414], [-3.844, 2.225, -11.461], [-7.71, 2.116, -11.46], [-5.658, -1.08, -11.335], [-9.636, 3.316, -10.674], [-1.953, 3.345, -10.588], [-3.746, 0.016, -10.586], [-7.659, -0.052, -10.552], [-5.759, 3.303, -10.602], [-9.617, 3.328, -8.291], [-1.917, 3.329, -8.237], [-3.816, 0.005, -8.229], [-7.694, -0.006, -8.212], [-5.792, 3.325, -8.25], [-1.9, 1.111, -7.456], [-3.85, 4.431, -7.472], [-9.618, 1.118, -7.46], [-5.76, 1.105, -7.463], [-7.706, -2.234, -7.461], [-7.693, -2.221, -5.104], [-3.846, 4.442, -5.104], [-5.77, 1.11, -5.104], [0.0, 4.442, -5.104], [-1.923, 1.11, -5.104], [-5.77, -1.11, -4.318], [-1.923, 5.552, -4.318], [-3.846, 2.221, -4.318], [-7.693, 2.221, -4.318], [0.0, 2.221, -4.318], [-5.77, -1.11, -1.963], [-1.923, 5.552, -1.963], [-3.846, 2.221, -1.963], [-7.693, 2.221, -1.963], [0.0, 2.221, -1.963], [-3.846, 0.0, -1.178], [0.0, 6.662, -1.178], [-1.923, 3.331, -1.178], [-5.77, 3.331, -1.178], [-7.693, 0.0, -1.178], [-3.846, 0.0, 1.178], [0.0, 6.662, 1.178], [-1.923, 3.331, 1.178], [-5.77, 3.331, 1.178], [-7.693, 0.0, 1.178], [-1.923, 1.11, 1.963], [-7.693, -2.221, 1.963], [0.0, 4.442, 1.963], [-3.846, 4.442, 1.963], [-5.77, 1.11, 1.963], [-1.923, 1.11, 4.318], [-7.693, -2.221, 4.318], [0.0, 4.442, 4.318], [-3.846, 4.442, 4.318], [-5.77, 1.11, 4.318], [0.0, 2.221, 5.104], [-5.77, -1.11, 5.104], [-7.693, 2.221, 5.104], [-1.923, 5.552, 5.104], [-3.846, 2.221, 5.104], [-5.766, -1.112, 7.46], [-9.617, -1.101, 7.457], [-7.702, 2.228, 7.462], [-3.854, 2.208, 7.46], [-1.938, 5.548, 7.473], [-5.774, 3.323, 8.234], [-7.685, 0.005, 8.225], [-0.016, 0.011, 8.247], [-1.931, 3.316, 8.236], [-3.854, -0.008, 8.275], [-5.79, 3.324, 10.59], [-7.691, -0.009, 10.573], [-0.02, 0.051, 10.607], [-1.907, 3.296, 10.593], [-3.847, -0.022, 10.654], [-3.826, 4.381, 11.392], [-7.671, -2.193, 11.471], [-9.6, 1.135, 11.365], [-5.791, 1.106, 11.456], [-1.986, 1.122, 11.574], [-5.605, -1.337, 13.545], [-9.569, -3.018, 13.56], [-7.597, 1.248, 13.577], [-3.28, 3.389, 13.614], [-0.404, 3.882, 13.625], [-5.182, 1.795, 13.816], [-2.834, 0.879, 14.067], [-8.215, -0.8, 14.953], [-2.217, 5.101, 14.898], [-7.011, 3.196, 15.079], [-1.176, 2.633, 15.568], [-6.319, 0.667, 15.827], [-9.288, 1.762, 15.899], [-4.106, -0.696, 16.354], [-1.743, 0.334, 16.399], [-4.092, 2.614, 16.508], [-8.837, -2.458, 16.757], [-6.318, -1.792, 16.832], [-7.087, 2.506, 17.611], [-8.404, 0.015, 17.6], [-2.032, 4.553, 17.614], [-5.786, 0.297, 18.297], [-1.049, 2.031, 18.12], [-0.096, 5.979, 18.591], [-3.2, 0.549, 18.682], [-4.485, 4.772, 18.725], [-5.332, 2.43, 19.638], [-2.849, 3.013, 19.684], [-7.609, -1.968, 19.73], [-7.635, 1.335, 19.798], [-0.307, 3.58, 19.968], [-1.212, 1.261, 20.587], [-2.322, 5.462, 20.398], [-5.579, 0.063, 20.922], [-9.491, 2.402, 21.27], [-4.555, 4.25, 21.242], [-3.762, 1.652, 21.785], [-6.898, 2.713, 21.943], [-8.225, 0.29, 22.111], [-9.018, -2.098, 22.463]]}}, {"contact_face": "(211)", "contact_strains_percent": [3.4, -1.3], "area_angstrom2": 64.1, "formula": "Er6Si80Zn52", "electron_barrier_eV": 0.46, "hole_barrier_eV": 0.66, "interface_energy_J_per_m2": 0.76, "k_mesh": [4, 4, 1], "largest_force_eV_per_angstrom": 0.059, "relaxation_settled": true, "thickest_mixed_layer_angstrom": 0.0, "contact_atoms": 58, "contact_atoms_over_3.6_angstrom_from_the_semiconductors": 42, "structure_from_the_learned_potential": {"lattice_angstrom": [[0.0, 6.662, 0.0], [-9.616, -3.331, 0.0], [1.29, -0.74, 39.458]], "species": ["Er", "Zn", "Zn", "Zn", "Zn", "Zn", "Zn", "Zn", "Zn", "Zn", "Zn", "Zn", "Zn", "Zn", "Zn", "Zn", "Er", "Si", "Si", "Si", "Si", "Si", "Si", "Si", "Si", "Si", "Si", "Si", "Si", "Si", "Si", "Si", "Si", "Si", "Si", "Si", "Si", "Si", "Si", "Si", "Si", "Si", "Si", "Si", "Si", "Si", "Si", "Si", "Si", "Si", "Si", "Si", "Si", "Si", "Si", "Si", "Si", "Si", "Si", "Si", "Si", "Si", "Si", "Si", "Si", "Si", "Si", "Si", "Si", "Si", "Si", "Si", "Si", "Si", "Si", "Si", "Si", "Si", "Si", "Si", "Si", "Si", "Si", "Si", "Si", "Si", "Si", "Si", "Si", "Si", "Si", "Si", "Si", "Si", "Si", "Si", "Si", "Er", "Er", "Zn", "Zn", "Zn", "Zn", "Zn", "Zn", "Zn", "Zn", "Zn", "Zn", "Zn", "Zn", "Zn", "Zn", "Er", "Zn", "Zn", "Zn", "Zn", "Zn", "Zn", "Zn", "Zn", "Zn", "Zn", "Zn", "Er", "Zn", "Zn", "Zn", "Zn", "Zn", "Zn", "Zn", "Zn", "Zn", "Zn", "Zn", "Zn"], "cartesian_positions_angstrom": [[-5.511, 3.06, -16.397], [-0.635, 1.49, -16.383], [-5.491, -0.335, -16.446], [-3.198, 0.84, -16.199], [-1.19, 5.706, -15.726], [-2.285, 3.238, -15.569], [-7.556, 0.854, -15.33], [-3.687, 5.323, -14.9], [-8.398, -2.68, -14.78], [-9.349, -0.478, -14.041], [-6.104, -1.581, -13.99], [-4.068, 3.034, -13.714], [-6.653, 2.601, -13.607], [-5.009, 0.75, -14.181], [-9.057, 1.946, -13.577], [-1.794, 4.421, -13.445], [-1.835, 0.886, -13.321], [-5.813, -1.093, -11.588], [-9.58, -1.068, -11.509], [-3.824, 2.272, -11.397], [-7.677, 2.194, -11.395], [-1.915, 5.478, -11.266], [-3.894, -0.01, -10.678], [-9.589, 3.36, -10.623], [-5.77, 3.381, -10.626], [-7.667, -0.017, -10.622], [-1.876, 3.264, -10.508], [-3.852, 0.006, -8.29], [-5.763, 3.345, -8.255], [-9.612, 3.35, -8.251], [-7.682, -0.006, -8.261], [-1.904, 3.319, -8.179], [-5.765, 1.119, -7.474], [-3.841, 4.452, -7.466], [-9.594, 1.12, -7.461], [-7.686, -2.215, -7.459], [-1.928, 1.094, -7.454], [-7.693, -2.221, -5.104], [-3.846, 4.442, -5.104], [-5.77, 1.11, -5.104], [0.0, 4.442, -5.104], [-1.923, 1.11, -5.104], [-5.77, -1.11, -4.318], [-1.923, 5.552, -4.318], [-3.846, 2.221, -4.318], [-7.693, 2.221, -4.318], [0.0, 2.221, -4.318], [-5.77, -1.11, -1.963], [-1.923, 5.552, -1.963], [-3.846, 2.221, -1.963], [-7.693, 2.221, -1.963], [0.0, 2.221, -1.963], [-3.846, 0.0, -1.178], [0.0, 6.662, -1.178], [-1.923, 3.331, -1.178], [-5.77, 3.331, -1.178], [-7.693, 0.0, -1.178], [-3.846, 0.0, 1.178], [0.0, 6.662, 1.178], [-1.923, 3.331, 1.178], [-5.77, 3.331, 1.178], [-7.693, 0.0, 1.178], [-1.923, 1.11, 1.963], [-7.693, -2.221, 1.963], [0.0, 4.442, 1.963], [-3.846, 4.442, 1.963], [-5.77, 1.11, 1.963], [-1.923, 1.11, 4.318], [-7.693, -2.221, 4.318], [0.0, 4.442, 4.318], [-3.846, 4.442, 4.318], [-5.77, 1.11, 4.318], [0.0, 2.221, 5.104], [-5.77, -1.11, 5.104], [-7.693, 2.221, 5.104], [-1.923, 5.552, 5.104], [-3.846, 2.221, 5.104], [-1.925, 5.56, 7.451], [-5.796, -1.123, 7.458], [-7.688, 2.211, 7.464], [0.002, 2.228, 7.474], [-3.855, 2.228, 7.473], [0.007, 6.657, 8.234], [-7.695, 0.001, 8.279], [-5.783, 3.329, 8.263], [-1.924, 3.353, 8.235], [-3.868, -0.017, 8.206], [0.024, 6.618, 10.593], [-7.707, -0.045, 10.658], [-5.81, 3.32, 10.631], [-1.907, 3.37, 10.589], [-3.867, -0.091, 10.554], [-7.736, -2.251, 11.527], [-5.757, 1.086, 11.418], [-1.925, 1.12, 11.213], [-9.602, 1.111, 11.556], [-3.855, 4.346, 11.506], [-9.902, -2.841, 13.66], [-5.839, -1.288, 13.618], [-5.556, 1.895, 13.743], [-7.991, 1.199, 13.686], [-3.275, 0.657, 13.092], [-2.668, -1.244, 14.638], [-0.787, 3.829, 13.909], [-3.285, 3.191, 13.78], [-7.369, 3.241, 15.099], [-8.502, -0.743, 15.19], [-3.73, 1.036, 15.428], [-9.283, 1.805, 15.929], [-6.352, 0.689, 15.98], [-4.924, 3.249, 15.855], [-4.202, -1.082, 16.745], [-1.831, -0.088, 16.739], [-1.879, 3.24, 16.735], [-6.694, -1.727, 16.903], [-9.191, -2.38, 16.974], [-8.435, 0.028, 17.699], [-7.069, 2.432, 17.742], [-3.916, 1.282, 17.986], [-4.853, 3.801, 18.357], [-0.073, 5.552, 18.44], [-5.792, -0.207, 18.801], [-2.637, 5.248, 19.055], [-1.368, 1.022, 19.025], [-0.574, 3.438, 19.733], [-7.879, -2.179, 19.905], [-3.05, 2.771, 19.934], [-7.871, 1.142, 19.944], [-5.566, 2.19, 20.151], [-4.709, 4.608, 20.734], [-3.394, 0.298, 20.824], [-0.331, 5.867, 21.058], [-1.197, 1.736, 21.471], [-6.02, 0.075, 21.474], [-2.153, 4.302, 21.876], [-8.633, -0.157, 22.14], [-7.342, 2.162, 22.264], [-6.489, -2.104, 22.661]]}, "structure_relaxed_in_r2scan": {"lattice_angstrom": [[0.0, 6.662, 0.0], [-9.616, -3.331, 0.0], [1.275, -0.702, 39.472]], "species": ["Er", "Zn", "Zn", "Zn", "Zn", "Zn", "Zn", "Zn", "Zn", "Zn", "Zn", "Zn", "Zn", "Zn", "Zn", "Zn", "Er", "Si", "Si", "Si", "Si", "Si", "Si", "Si", "Si", "Si", "Si", "Si", "Si", "Si", "Si", "Si", "Si", "Si", "Si", "Si", "Si", "Si", "Si", "Si", "Si", "Si", "Si", "Si", "Si", "Si", "Si", "Si", "Si", "Si", "Si", "Si", "Si", "Si", "Si", "Si", "Si", "Si", "Si", "Si", "Si", "Si", "Si", "Si", "Si", "Si", "Si", "Si", "Si", "Si", "Si", "Si", "Si", "Si", "Si", "Si", "Si", "Si", "Si", "Si", "Si", "Si", "Si", "Si", "Si", "Si", "Si", "Si", "Si", "Si", "Si", "Si", "Si", "Si", "Si", "Si", "Si", "Er", "Er", "Zn", "Zn", "Zn", "Zn", "Zn", "Zn", "Zn", "Zn", "Zn", "Zn", "Zn", "Zn", "Zn", "Zn", "Er", "Zn", "Zn", "Zn", "Zn", "Zn", "Zn", "Zn", "Zn", "Zn", "Zn", "Zn", "Er", "Zn", "Zn", "Zn", "Zn", "Zn", "Zn", "Zn", "Zn", "Zn", "Zn", "Zn", "Zn"], "cartesian_positions_angstrom": [[-5.525, 3.041, -16.367], [-0.645, 1.486, -16.378], [-5.482, -0.356, -16.428], [-3.205, 0.832, -16.159], [-1.17, 5.698, -15.701], [-2.299, 3.212, -15.561], [-7.557, 0.865, -15.326], [-3.699, 5.297, -14.897], [-8.43, -2.726, -14.803], [-9.376, -0.498, -14.057], [-6.121, -1.578, -14.004], [-4.082, 3.028, -13.703], [-6.653, 2.597, -13.614], [-5.019, 0.76, -14.207], [-9.069, 1.93, -13.563], [-1.816, 4.46, -13.455], [-1.846, 0.873, -13.324], [-5.814, -1.097, -11.586], [-9.596, -1.059, -11.509], [-3.815, 2.285, -11.394], [-7.664, 2.209, -11.385], [-1.918, 5.492, -11.27], [-3.9, 0.0, -10.684], [-9.584, 3.364, -10.628], [-5.764, 3.39, -10.605], [-7.67, -0.013, -10.628], [-1.879, 3.279, -10.498], [-3.851, 0.014, -8.29], [-5.756, 3.346, -8.243], [-9.614, 3.358, -8.253], [-7.688, -0.004, -8.264], [-1.9, 3.333, -8.168], [-5.767, 1.115, -7.473], [-3.84, 4.459, -7.463], [-9.591, 1.127, -7.46], [-7.685, -2.215, -7.459], [-1.928, 1.1, -7.455], [-7.693, -2.221, -5.104], [-3.846, 4.442, -5.104], [-5.77, 1.11, -5.104], [0.0, 4.442, -5.104], [-1.923, 1.11, -5.104], [-5.77, -1.11, -4.318], [-1.923, 5.552, -4.318], [-3.846, 2.221, -4.318], [-7.693, 2.221, -4.318], [0.0, 2.221, -4.318], [-5.77, -1.11, -1.963], [-1.923, 5.552, -1.963], [-3.846, 2.221, -1.963], [-7.693, 2.221, -1.963], [0.0, 2.221, -1.963], [-3.846, 0.0, -1.178], [0.0, 6.662, -1.178], [-1.923, 3.331, -1.178], [-5.77, 3.331, -1.178], [-7.693, 0.0, -1.178], [-3.846, 0.0, 1.178], [0.0, 6.662, 1.178], [-1.923, 3.331, 1.178], [-5.77, 3.331, 1.178], [-7.693, 0.0, 1.178], [-1.923, 1.11, 1.963], [-7.693, -2.221, 1.963], [0.0, 4.442, 1.963], [-3.846, 4.442, 1.963], [-5.77, 1.11, 1.963], [-1.923, 1.11, 4.318], [-7.693, -2.221, 4.318], [0.0, 4.442, 4.318], [-3.846, 4.442, 4.318], [-5.77, 1.11, 4.318], [0.0, 2.221, 5.104], [-5.77, -1.11, 5.104], [-7.693, 2.221, 5.104], [-1.923, 5.552, 5.104], [-3.846, 2.221, 5.104], [-1.922, 5.554, 7.451], [-5.796, -1.126, 7.452], [-7.688, 2.211, 7.456], [-0.006, 2.224, 7.468], [-3.851, 2.222, 7.472], [0.012, 6.651, 8.24], [-7.702, -0.002, 8.257], [-5.779, 3.32, 8.26], [-1.924, 3.346, 8.243], [-3.868, -0.028, 8.195], [0.048, 6.612, 10.602], [-7.712, -0.047, 10.622], [-5.8, 3.308, 10.627], [-1.911, 3.349, 10.597], [-3.862, -0.109, 10.546], [-7.704, -2.233, 11.54], [-5.759, 1.055, 11.397], [-1.919, 1.089, 11.21], [-9.6, 1.089, 11.546], [-3.853, 4.34, 11.508], [-9.882, -2.82, 13.654], [-5.803, -1.298, 13.655], [-5.529, 1.849, 13.725], [-7.971, 1.2, 13.719], [-3.2, 0.73, 13.144], [-2.608, -1.21, 14.635], [-0.784, 3.803, 13.878], [-3.321, 3.238, 13.802], [-7.376, 3.265, 15.083], [-8.496, -0.744, 15.206], [-3.704, 1.062, 15.448], [-9.349, 1.819, 15.89], [-6.285, 0.688, 16.006], [-4.949, 3.234, 15.881], [-4.189, -1.107, 16.709], [-1.827, -0.082, 16.745], [-1.89, 3.241, 16.709], [-6.69, -1.723, 16.924], [-9.192, -2.372, 16.984], [-8.443, 0.015, 17.707], [-7.113, 2.468, 17.738], [-3.916, 1.314, 17.979], [-4.863, 3.854, 18.399], [-0.085, 5.543, 18.418], [-5.782, -0.221, 18.843], [-2.626, 5.252, 19.066], [-1.37, 1.05, 18.997], [-0.575, 3.426, 19.718], [-7.884, -2.174, 19.907], [-3.058, 2.768, 19.954], [-7.863, 1.146, 19.923], [-5.567, 2.194, 20.16], [-4.701, 4.571, 20.81], [-3.416, 0.315, 20.885], [-0.272, 5.839, 21.096], [-1.188, 1.718, 21.465], [-6.046, 0.083, 21.501], [-2.168, 4.283, 21.921], [-8.645, -0.145, 22.11], [-7.376, 2.22, 22.208], [-6.498, -2.093, 22.68]]}}, {"contact_face": "(110)", "contact_strains_percent": [4.0, -2.5], "area_angstrom2": 64.1, "formula": "Er6Si80Zn52", "electron_barrier_eV": 0.51, "hole_barrier_eV": 0.61, "interface_energy_J_per_m2": 0.87, "k_mesh": [4, 4, 1], "largest_force_eV_per_angstrom": 0.036, "relaxation_settled": true, "thickest_mixed_layer_angstrom": 0.0, "contact_atoms": 58, "contact_atoms_over_3.6_angstrom_from_the_semiconductors": 46, "structure_from_the_learned_potential": {"lattice_angstrom": [[0.0, 6.662, 0.0], [-9.616, -3.331, 0.0], [-4.716, 0.566, 39.592]], "species": ["Zn", "Zn", "Zn", "Zn", "Zn", "Zn", "Zn", "Zn", "Zn", "Zn", "Zn", "Zn", "Zn", "Zn", "Er", "Er", "Zn", "Zn", "Si", "Si", "Si", "Si", "Si", "Si", "Si", "Si", "Si", "Si", "Si", "Si", "Si", "Si", "Si", "Si", "Si", "Si", "Si", "Si", "Si", "Si", "Si", "Si", "Si", "Si", "Si", "Si", "Si", "Si", "Si", "Si", "Si", "Si", "Si", "Si", "Si", "Si", "Si", "Si", "Si", "Si", "Si", "Si", "Si", "Si", "Si", "Si", "Si", "Si", "Si", "Si", "Si", "Si", "Si", "Si", "Si", "Si", "Si", "Si", "Si", "Si", "Si", "Si", "Si", "Si", "Si", "Si", "Si", "Si", "Si", "Si", "Si", "Si", "Si", "Si", "Si", "Si", "Si", "Si", "Zn", "Zn", "Er", "Er", "Zn", "Zn", "Zn", "Zn", "Zn", "Zn", "Zn", "Zn", "Zn", "Zn", "Zn", "Zn", "Zn", "Zn", "Zn", "Zn", "Zn", "Zn", "Zn", "Zn", "Zn", "Zn", "Er", "Er", "Zn", "Zn", "Zn", "Zn", "Zn", "Zn", "Zn", "Zn", "Zn", "Zn", "Zn", "Zn"], "cartesian_positions_angstrom": [[-4.622, -0.712, -16.726], [-7.008, -1.515, -16.727], [-9.431, -2.33, -16.684], [-2.199, 0.114, -16.676], [-4.192, 1.773, -15.919], [-7.458, 2.674, -15.902], [-2.562, 4.298, -15.729], [-9.041, 0.128, -15.722], [-6.365, 0.271, -15.04], [-5.277, 4.158, -15.041], [-0.527, 6.006, -14.843], [-1.455, 1.771, -14.819], [-3.416, 2.912, -13.732], [-8.223, 1.513, -13.709], [-3.646, -0.283, -13.644], [-7.972, -1.918, -13.571], [-5.824, 2.221, -13.549], [-1.018, 3.901, -13.428], [-5.778, -1.116, -11.544], [-1.878, 5.497, -11.474], [-3.881, 2.214, -11.435], [-0.071, 2.341, -11.439], [-7.669, 2.244, -11.421], [-0.012, 0.056, -10.676], [-3.856, -0.033, -10.626], [-7.682, 0.01, -10.62], [-5.764, 3.377, -10.588], [-1.98, 3.341, -10.525], [-9.597, 3.346, -8.293], [-3.837, -0.008, -8.257], [-7.68, -0.004, -8.255], [-5.77, 3.332, -8.236], [-1.92, 3.326, -8.193], [-9.6, 1.123, -7.472], [-5.764, 1.108, -7.468], [-1.906, 1.097, -7.464], [-7.689, -2.217, -7.461], [-3.848, 4.439, -7.454], [-7.693, -2.221, -5.104], [-3.846, 4.442, -5.104], [-5.77, 1.11, -5.104], [0.0, 4.442, -5.104], [-1.923, 1.11, -5.104], [-5.77, -1.11, -4.318], [-1.923, 5.552, -4.318], [-3.846, 2.221, -4.318], [-7.693, 2.221, -4.318], [0.0, 2.221, -4.318], [-5.77, -1.11, -1.963], [-1.923, 5.552, -1.963], [-3.846, 2.221, -1.963], [-7.693, 2.221, -1.963], [0.0, 2.221, -1.963], [-3.846, 0.0, -1.178], [0.0, 6.662, -1.178], [-1.923, 3.331, -1.178], [-5.77, 3.331, -1.178], [-7.693, 0.0, -1.178], [-3.846, 0.0, 1.178], [0.0, 6.662, 1.178], [-1.923, 3.331, 1.178], [-5.77, 3.331, 1.178], [-7.693, 0.0, 1.178], [-1.923, 1.11, 1.963], [-7.693, -2.221, 1.963], [0.0, 4.442, 1.963], [-3.846, 4.442, 1.963], [-5.77, 1.11, 1.963], [-1.923, 1.11, 4.318], [-7.693, -2.221, 4.318], [0.0, 4.442, 4.318], [-3.846, 4.442, 4.318], [-5.77, 1.11, 4.318], [0.0, 2.221, 5.104], [-5.77, -1.11, 5.104], [-7.693, 2.221, 5.104], [-1.923, 5.552, 5.104], [-3.846, 2.221, 5.104], [-7.691, 2.224, 7.454], [-3.851, 2.218, 7.46], [-0.018, 2.233, 7.465], [-5.777, -1.109, 7.468], [-1.941, 5.539, 7.472], [-9.62, 3.334, 8.191], [-5.769, 3.331, 8.236], [-3.86, 0.003, 8.251], [-7.703, 0.008, 8.257], [-1.944, 3.316, 8.291], [-9.56, 3.318, 10.524], [-5.775, 3.287, 10.59], [-3.861, -0.009, 10.617], [-7.691, 0.031, 10.627], [-1.916, 3.276, 10.676], [-3.873, 4.421, 11.425], [-1.857, 0.989, 11.431], [-7.661, -2.216, 11.436], [-0.051, 4.492, 11.477], [-5.765, 1.113, 11.539], [-0.914, 6.115, 13.421], [-5.716, 4.452, 13.557], [-3.573, 1.928, 13.564], [-7.889, 0.294, 13.642], [-3.319, 5.169, 13.708], [-8.125, 3.754, 13.729], [-1.39, 3.993, 14.826], [-0.463, 1.566, 14.823], [-6.264, 2.508, 15.039], [-5.175, -0.257, 15.039], [-8.984, 2.369, 15.721], [-2.496, -0.117, 15.723], [-4.089, 3.994, 15.889], [-7.353, -1.765, 15.914], [-9.342, -0.101, 16.673], [-2.11, 2.344, 16.679], [-4.53, 1.527, 16.726], [-6.917, 0.721, 16.727], [-4.953, -0.981, 17.636], [-0.142, 0.7, 17.546], [-1.708, 4.877, 17.544], [-6.493, 3.217, 17.645], [-2.823, 0.671, 18.447], [-7.638, -0.97, 18.473], [-3.81, 3.215, 18.472], [-8.629, 1.574, 18.442], [-0.912, 2.79, 19.77], [-5.723, 1.121, 19.819], [-0.917, 6.117, 19.751], [-5.723, 4.45, 19.839], [-8.132, 3.62, 19.796], [-3.323, 5.287, 19.798], [-7.625, -0.996, 21.145], [-2.828, 0.699, 21.115], [-8.618, 1.545, 21.116], [-3.815, 3.237, 21.143], [-1.687, 4.885, 21.951], [-6.506, 3.205, 22.04], [-0.152, 0.69, 21.946], [-4.938, -0.972, 22.048]]}, "structure_relaxed_in_r2scan": {"lattice_angstrom": [[0.0, 6.662, 0.0], [-9.616, -3.331, 0.0], [-4.736, 0.56, 39.595]], "species": ["Zn", "Zn", "Zn", "Zn", "Zn", "Zn", "Zn", "Zn", "Zn", "Zn", "Zn", "Zn", "Zn", "Zn", "Er", "Er", "Zn", "Zn", "Si", "Si", "Si", "Si", "Si", "Si", "Si", "Si", "Si", "Si", "Si", "Si", "Si", "Si", "Si", "Si", "Si", "Si", "Si", "Si", "Si", "Si", "Si", "Si", "Si", "Si", "Si", "Si", "Si", "Si", "Si", "Si", "Si", "Si", "Si", "Si", "Si", "Si", "Si", "Si", "Si", "Si", "Si", "Si", "Si", "Si", "Si", "Si", "Si", "Si", "Si", "Si", "Si", "Si", "Si", "Si", "Si", "Si", "Si", "Si", "Si", "Si", "Si", "Si", "Si", "Si", "Si", "Si", "Si", "Si", "Si", "Si", "Si", "Si", "Si", "Si", "Si", "Si", "Si", "Si", "Zn", "Zn", "Er", "Er", "Zn", "Zn", "Zn", "Zn", "Zn", "Zn", "Zn", "Zn", "Zn", "Zn", "Zn", "Zn", "Zn", "Zn", "Zn", "Zn", "Zn", "Zn", "Zn", "Zn", "Zn", "Zn", "Er", "Er", "Zn", "Zn", "Zn", "Zn", "Zn", "Zn", "Zn", "Zn", "Zn", "Zn", "Zn", "Zn"], "cartesian_positions_angstrom": [[-4.611, -0.709, -16.71], [-7.011, -1.501, -16.704], [-9.422, -2.347, -16.686], [-2.192, 0.14, -16.681], [-4.176, 1.791, -15.898], [-7.437, 2.669, -15.885], [-2.512, 4.323, -15.708], [-9.08, 0.121, -15.702], [-6.387, 0.249, -15.021], [-5.242, 4.195, -15.016], [-0.524, 6.033, -14.793], [-1.471, 1.78, -14.786], [-3.412, 2.931, -13.701], [-8.218, 1.54, -13.698], [-3.632, -0.244, -13.632], [-7.96, -1.933, -13.545], [-5.806, 2.196, -13.635], [-1.014, 3.927, -13.402], [-5.784, -1.124, -11.565], [-1.891, 5.483, -11.448], [-3.872, 2.211, -11.425], [-0.074, 2.319, -11.431], [-7.699, 2.249, -11.411], [-0.032, 0.045, -10.655], [-3.874, -0.04, -10.636], [-7.683, 0.002, -10.627], [-5.773, 3.362, -10.606], [-1.979, 3.326, -10.511], [-9.612, 3.345, -8.277], [-3.844, -0.005, -8.262], [-7.689, 0.001, -8.26], [-5.779, 3.332, -8.247], [-1.923, 3.326, -8.182], [-9.603, 1.121, -7.468], [-5.77, 1.108, -7.471], [-1.918, 1.095, -7.46], [-7.696, -2.218, -7.465], [-3.856, 4.438, -7.457], [-7.693, -2.221, -5.104], [-3.846, 4.442, -5.104], [-5.77, 1.11, -5.104], [0.0, 4.442, -5.104], [-1.923, 1.11, -5.104], [-5.77, -1.11, -4.318], [-1.923, 5.552, -4.318], [-3.846, 2.221, -4.318], [-7.693, 2.221, -4.318], [0.0, 2.221, -4.318], [-5.77, -1.11, -1.963], [-1.923, 5.552, -1.963], [-3.846, 2.221, -1.963], [-7.693, 2.221, -1.963], [0.0, 2.221, -1.963], [-3.846, 0.0, -1.178], [0.0, 6.662, -1.178], [-1.923, 3.331, -1.178], [-5.77, 3.331, -1.178], [-7.693, 0.0, -1.178], [-3.846, 0.0, 1.178], [0.0, 6.662, 1.178], [-1.923, 3.331, 1.178], [-5.77, 3.331, 1.178], [-7.693, 0.0, 1.178], [-1.923, 1.11, 1.963], [-7.693, -2.221, 1.963], [0.0, 4.442, 1.963], [-3.846, 4.442, 1.963], [-5.77, 1.11, 1.963], [-1.923, 1.11, 4.318], [-7.693, -2.221, 4.318], [0.0, 4.442, 4.318], [-3.846, 4.442, 4.318], [-5.77, 1.11, 4.318], [0.0, 2.221, 5.104], [-5.77, -1.11, 5.104], [-7.693, 2.221, 5.104], [-1.923, 5.552, 5.104], [-3.846, 2.221, 5.104], [-7.684, 2.225, 7.457], [-3.845, 2.219, 7.465], [-0.006, 2.236, 7.46], [-5.77, -1.108, 7.47], [-1.938, 5.54, 7.467], [-9.619, 3.336, 8.179], [-5.761, 3.331, 8.246], [-3.852, -0.0, 8.258], [-7.696, 0.006, 8.259], [-1.928, 3.316, 8.277], [-9.564, 3.335, 10.507], [-5.77, 3.301, 10.605], [-3.86, -0.002, 10.626], [-7.669, 0.041, 10.633], [-1.894, 3.287, 10.656], [-3.844, 4.414, 11.412], [-1.853, 1.012, 11.428], [-7.672, -2.21, 11.42], [-0.035, 4.511, 11.449], [-5.758, 1.125, 11.563], [-0.919, 6.085, 13.401], [-5.734, 4.473, 13.634], [-3.579, 1.942, 13.542], [-7.906, 0.252, 13.629], [-3.323, 5.13, 13.697], [-8.129, 3.737, 13.696], [-1.396, 3.971, 14.786], [-0.45, 1.562, 14.788], [-6.297, 2.474, 15.013], [-5.151, -0.241, 15.02], [-9.029, 2.349, 15.702], [-2.459, -0.111, 15.7], [-4.103, 4.001, 15.883], [-7.365, -1.783, 15.894], [-9.345, -0.128, 16.679], [-2.115, 2.36, 16.682], [-4.525, 1.512, 16.702], [-6.924, 0.718, 16.708], [-4.945, -0.942, 17.648], [-0.154, 0.701, 17.553], [-1.708, 4.858, 17.556], [-6.497, 3.179, 17.639], [-2.812, 0.684, 18.462], [-7.604, -0.964, 18.458], [-3.857, 3.2, 18.454], [-8.655, 1.561, 18.449], [-0.917, 2.783, 19.773], [-5.735, 1.12, 19.819], [-0.923, 6.12, 19.774], [-5.729, 4.445, 19.818], [-8.134, 3.617, 19.796], [-3.326, 5.284, 19.796], [-7.613, -0.989, 21.143], [-2.794, 0.703, 21.139], [-8.664, 1.535, 21.133], [-3.838, 3.22, 21.13], [-1.704, 4.846, 21.946], [-6.497, 3.203, 22.039], [-0.154, 0.724, 21.953], [-4.943, -0.954, 22.036]]}}, {"contact_face": "(100)", "contact_strains_percent": [1.1, -0.7], "area_angstrom2": 89.7, "formula": "Er9Si112Zn79", "electron_barrier_eV": 0.43, "hole_barrier_eV": 0.68, "interface_energy_J_per_m2": 0.88, "rough_electron_barriers_at_the_semiconductors_upper_and_lower_faces_from_the_field_in_its_middle_eV": [0.5, 0.36], "k_mesh": [4, 4, 1], "largest_force_eV_per_angstrom": 0.059, "relaxation_settled": true, "thickest_mixed_layer_angstrom": 0.0, "contact_atoms": 88, "contact_atoms_over_3.6_angstrom_from_the_semiconductors": 66, "structure_from_the_learned_potential": {"lattice_angstrom": [[-1.923, 9.993, 0.0], [-7.693, -6.662, 0.0], [-3.031, -6.412, 40.407]], "species": ["Zn", "Zn", "Zn", "Zn", "Zn", "Zn", "Zn", "Zn", "Zn", "Zn", "Zn", "Zn", "Zn", "Zn", "Zn", "Zn", "Er", "Zn", "Zn", "Zn", "Er", "Zn", "Zn", "Zn", "Zn", "Er", "Si", "Si", "Si", "Si", "Si", "Si", "Si", "Si", "Si", "Si", "Si", "Si", "Si", "Si", "Si", "Si", "Si", "Si", "Si", "Si", "Si", "Si", "Si", "Si", "Si", "Si", "Si", "Si", "Si", "Si", "Si", "Si", "Si", "Si", "Si", "Si", "Si", "Si", "Si", "Si", "Si", "Si", "Si", "Si", "Si", "Si", "Si", "Si", "Si", "Si", "Si", "Si", "Si", "Si", "Si", "Si", "Si", "Si", "Si", "Si", "Si", "Si", "Si", "Si", "Si", "Si", "Si", "Si", "Si", "Si", "Si", "Si", "Si", "Si", "Si", "Si", "Si", "Si", "Si", "Si", "Si", "Si", "Si", "Si", "Si", "Si", "Si", "Si", "Si", "Si", "Si", "Si", "Si", "Si", "Si", "Si", "Si", "Si", "Si", "Si", "Si", "Si", "Si", "Si", "Si", "Si", "Si", "Si", "Si", "Si", "Si", "Si", "Zn", "Zn", "Zn", "Zn", "Zn", "Er", "Zn", "Er", "Zn", "Zn", "Zn", "Zn", "Zn", "Zn", "Zn", "Zn", "Zn", "Zn", "Zn", "Zn", "Zn", "Zn", "Zn", "Zn", "Zn", "Zn", "Zn", "Zn", "Zn", "Zn", "Zn", "Zn", "Er", "Er", "Zn", "Zn", "Zn", "Zn", "Zn", "Zn", "Zn", "Zn", "Zn", "Zn", "Zn", "Zn", "Zn", "Zn", "Zn", "Zn", "Zn", "Zn", "Zn", "Zn", "Zn", "Zn", "Zn", "Zn", "Er", "Er", "Zn", "Zn"], "cartesian_positions_angstrom": [[-3.468, -1.164, -16.817], [-4.402, 3.768, -16.801], [-7.782, -1.983, -16.238], [-8.769, 2.95, -16.214], [-2.485, 5.532, -15.942], [-6.843, 4.618, -15.887], [-5.415, -2.902, -15.868], [-3.001, 8.001, -15.864], [-1.529, 0.547, -15.78], [-5.849, -0.352, -15.762], [-6.373, 2.132, -15.755], [-4.905, 6.295, -15.759], [-1.988, 3.032, -15.672], [-3.995, 1.33, -15.585], [-8.21, 0.484, -14.993], [-7.555, -4.486, -14.056], [-3.459, -1.454, -13.79], [-7.663, 3.321, -13.767], [-1.264, 4.677, -13.765], [-6.461, -1.955, -13.727], [-4.378, 4.146, -13.738], [-4.927, -4.134, -13.687], [-0.594, -0.506, -13.622], [-2.697, 6.846, -13.617], [-2.499, 1.607, -13.574], [-5.805, 1.034, -13.0], [-7.734, -4.445, -11.524], [-1.958, 5.527, -11.494], [-5.811, 5.623, -11.471], [-7.77, 2.341, -11.462], [-1.795, -1.116, -11.431], [-5.81, -1.258, -11.412], [-3.735, 2.237, -11.409], [-7.728, 0.029, -10.688], [-3.825, -0.047, -10.681], [-5.76, 3.364, -10.655], [-3.855, 6.662, -10.612], [-1.872, 3.352, -10.55], [-5.836, -3.419, -10.535], [-7.696, -6.582, -10.522], [-7.685, 0.022, -8.3], [-3.852, -0.012, -8.284], [-5.739, 3.335, -8.271], [-3.844, 6.659, -8.251], [-1.908, 3.343, -8.21], [-5.776, -3.345, -8.202], [-9.612, 3.34, -8.191], [-5.763, 1.114, -7.486], [-3.842, -2.223, -7.467], [-1.918, 7.766, -7.467], [-1.935, 1.111, -7.461], [-7.684, -2.196, -7.458], [-3.837, 4.448, -7.456], [-7.672, 4.429, -7.45], [-7.693, -2.221, -5.104], [-1.923, 7.773, -5.104], [-5.77, 1.11, -5.104], [-7.693, 4.442, -5.104], [-1.923, 1.11, -5.104], [-3.846, 4.442, -5.104], [-3.846, -2.221, -5.104], [-5.77, -1.11, -4.318], [-7.693, 2.221, -4.318], [-3.846, 2.221, -4.318], [-5.77, 5.552, -4.318], [-7.693, -4.442, -4.318], [-1.923, 5.552, -4.318], [-1.923, -1.11, -4.318], [-5.77, -1.11, -1.963], [-7.693, 2.221, -1.963], [-3.846, 2.221, -1.963], [-5.77, 5.552, -1.963], [-7.693, -4.442, -1.963], [-1.923, 5.552, -1.963], [-1.923, -1.11, -1.963], [-3.846, 0.0, -1.178], [-5.77, 3.331, -1.178], [-1.923, 3.331, -1.178], [-3.846, 6.662, -1.178], [-5.77, -3.331, -1.178], [-7.693, 0.0, -1.178], [-1.923, 9.993, -1.178], [-3.846, 0.0, 1.178], [-5.77, 3.331, 1.178], [-1.923, 3.331, 1.178], [-3.846, 6.662, 1.178], [-5.77, -3.331, 1.178], [-7.693, 0.0, 1.178], [-1.923, 9.993, 1.178], [-1.923, 1.11, 1.963], [-3.846, 4.442, 1.963], [-7.693, -2.221, 1.963], [-1.923, 7.773, 1.963], [-3.846, -2.221, 1.963], [-5.77, 1.11, 1.963], [-7.693, 4.442, 1.963], [-1.923, 1.11, 4.318], [-3.846, 4.442, 4.318], [-7.693, -2.221, 4.318], [-1.923, 7.773, 4.318], [-3.846, -2.221, 4.318], [-5.77, 1.11, 4.318], [-7.693, 4.442, 4.318], [-7.693, -4.442, 5.104], [-1.923, 5.552, 5.104], [-5.77, -1.11, 5.104], [-7.693, 2.221, 5.104], [-1.923, -1.11, 5.104], [-3.846, 2.221, 5.104], [-5.77, 5.552, 5.104], [-7.689, -4.461, 7.448], [-5.799, 5.543, 7.457], [-3.842, 2.229, 7.462], [-7.696, 2.194, 7.463], [-1.926, 5.569, 7.466], [-1.931, -1.114, 7.475], [-5.786, -1.095, 7.476], [-1.901, 3.342, 8.192], [-5.78, 3.316, 8.226], [-5.792, -3.32, 8.228], [-3.884, 6.647, 8.238], [-9.606, 3.305, 8.25], [-3.847, 0.017, 8.269], [-7.705, -0.005, 8.318], [-1.84, 3.354, 10.527], [-5.809, -3.309, 10.569], [-5.767, 3.331, 10.581], [-3.896, 6.631, 10.599], [-9.577, 3.291, 10.607], [-3.821, 0.044, 10.65], [-7.731, -0.038, 10.725], [-3.797, 4.362, 11.364], [-1.826, 1.166, 11.4], [-7.674, 4.469, 11.401], [-3.905, -2.195, 11.45], [-2.026, 7.727, 11.499], [-5.797, 1.133, 11.5], [-7.68, -2.255, 11.589], [-2.538, 3.632, 13.416], [-5.976, 2.805, 13.53], [-5.102, -2.187, 13.578], [-0.642, 1.276, 13.598], [-3.017, 8.663, 13.621], [-4.583, 5.967, 13.677], [-6.645, 0.124, 13.683], [-3.632, 0.51, 13.685], [-1.457, 6.59, 13.713], [-5.782, -4.996, 13.715], [-7.643, -2.605, 14.157], [-8.367, 2.402, 14.867], [-4.101, 3.22, 15.426], [-3.145, -1.787, 15.676], [-2.158, 4.944, 15.634], [-1.663, 2.478, 15.668], [-5.107, -3.462, 15.731], [-6.485, 4.038, 15.773], [-5.559, -0.969, 15.774], [-1.242, -0.074, 15.794], [-5.978, 1.562, 15.854], [-2.665, 7.436, 15.896], [-7.938, -0.06, 16.104], [-6.99, -5.131, 16.103], [-4.556, 5.643, 16.735], [-3.605, 0.783, 16.73], [-4.41, -2.041, 17.997], [-5.344, 3.016, 17.967], [-7.026, 5.278, 17.974], [-6.057, 0.232, 17.993], [-1.895, -1.511, 18.018], [-2.814, 3.487, 17.907], [-8.427, 2.399, 18.023], [-7.46, -2.596, 17.914], [-2.127, 6.158, 17.978], [-1.177, 1.253, 17.954], [-4.576, 5.711, 19.287], [-3.611, 0.741, 19.251], [-7.939, -0.111, 19.863], [-6.986, -5.087, 19.878], [-1.205, -0.093, 20.156], [-2.169, 4.886, 20.167], [-2.653, 7.391, 20.177], [-1.692, 2.402, 20.155], [-6.511, 4.069, 20.173], [-5.532, -0.944, 20.172], [-6.017, 1.57, 20.17], [-5.057, -3.443, 20.181], [-3.127, -1.775, 20.471], [-4.1, 3.243, 20.452], [-8.415, 2.405, 21.069], [-7.454, -2.614, 21.046], [-0.558, 1.322, 22.393], [-1.521, 6.311, 22.32], [-3.158, 8.624, 22.374], [-2.184, 3.56, 22.366], [-5.726, -4.822, 22.44], [-6.692, 0.134, 22.316], [-4.569, 5.727, 22.399], [-3.632, 0.736, 22.291], [-5.993, 2.914, 22.365], [-5.01, -2.179, 22.368]]}, "structure_relaxed_in_r2scan": {"lattice_angstrom": [[-1.923, 9.993, 0.0], [-7.693, -6.662, 0.0], [-3.055, -6.388, 40.343]], "species": ["Zn", "Zn", "Zn", "Zn", "Zn", "Zn", "Zn", "Zn", "Zn", "Zn", "Zn", "Zn", "Zn", "Zn", "Zn", "Zn", "Er", "Zn", "Zn", "Zn", "Er", "Zn", "Zn", "Zn", "Zn", "Er", "Si", "Si", "Si", "Si", "Si", "Si", "Si", "Si", "Si", "Si", "Si", "Si", "Si", "Si", "Si", "Si", "Si", "Si", "Si", "Si", "Si", "Si", "Si", "Si", "Si", "Si", "Si", "Si", "Si", "Si", "Si", "Si", "Si", "Si", "Si", "Si", "Si", "Si", "Si", "Si", "Si", "Si", "Si", "Si", "Si", "Si", "Si", "Si", "Si", "Si", "Si", "Si", "Si", "Si", "Si", "Si", "Si", "Si", "Si", "Si", "Si", "Si", "Si", "Si", "Si", "Si", "Si", "Si", "Si", "Si", "Si", "Si", "Si", "Si", "Si", "Si", "Si", "Si", "Si", "Si", "Si", "Si", "Si", "Si", "Si", "Si", "Si", "Si", "Si", "Si", "Si", "Si", "Si", "Si", "Si", "Si", "Si", "Si", "Si", "Si", "Si", "Si", "Si", "Si", "Si", "Si", "Si", "Si", "Si", "Si", "Si", "Si", "Zn", "Zn", "Zn", "Zn", "Zn", "Er", "Zn", "Er", "Zn", "Zn", "Zn", "Zn", "Zn", "Zn", "Zn", "Zn", "Zn", "Zn", "Zn", "Zn", "Zn", "Zn", "Zn", "Zn", "Zn", "Zn", "Zn", "Zn", "Zn", "Zn", "Zn", "Zn", "Er", "Er", "Zn", "Zn", "Zn", "Zn", "Zn", "Zn", "Zn", "Zn", "Zn", "Zn", "Zn", "Zn", "Zn", "Zn", "Zn", "Zn", "Zn", "Zn", "Zn", "Zn", "Zn", "Zn", "Zn", "Zn", "Er", "Er", "Zn", "Zn"], "cartesian_positions_angstrom": [[-3.476, -1.181, -16.801], [-4.414, 3.795, -16.762], [-7.772, -1.996, -16.253], [-8.745, 2.927, -16.205], [-2.474, 5.505, -15.924], [-6.843, 4.616, -15.858], [-5.417, -2.915, -15.844], [-2.998, 7.987, -15.862], [-1.503, 0.535, -15.752], [-5.835, -0.366, -15.72], [-6.36, 2.115, -15.72], [-4.904, 6.283, -15.693], [-1.989, 3.008, -15.642], [-3.994, 1.314, -15.576], [-8.234, 0.451, -14.982], [-7.564, -4.452, -14.056], [-3.467, -1.425, -13.83], [-7.638, 3.282, -13.769], [-1.256, 4.686, -13.762], [-6.447, -1.878, -13.736], [-4.385, 4.094, -13.754], [-4.876, -4.142, -13.687], [-0.617, -0.632, -13.636], [-2.881, 6.743, -13.677], [-2.547, 1.563, -13.573], [-5.774, 1.039, -12.982], [-7.722, -4.431, -11.548], [-1.969, 5.548, -11.516], [-5.789, 5.609, -11.466], [-7.736, 2.358, -11.457], [-1.829, -1.111, -11.429], [-5.804, -1.248, -11.418], [-3.752, 2.242, -11.385], [-7.728, 0.038, -10.702], [-3.821, -0.037, -10.661], [-5.746, 3.359, -10.621], [-3.852, 6.673, -10.598], [-1.869, 3.371, -10.578], [-5.815, -3.42, -10.556], [-7.703, -6.587, -10.557], [-7.694, 0.03, -8.31], [-3.857, -0.006, -8.276], [-5.743, 3.341, -8.251], [-3.846, 6.665, -8.237], [-1.91, 3.344, -8.225], [-5.781, -3.338, -8.212], [-9.612, 3.345, -8.214], [-5.769, 1.115, -7.48], [-3.846, -2.22, -7.464], [-1.921, 7.775, -7.467], [-1.932, 1.114, -7.464], [-7.689, -2.191, -7.465], [-3.834, 4.451, -7.452], [-7.678, 4.437, -7.45], [-7.693, -2.221, -5.104], [-1.923, 7.773, -5.104], [-5.77, 1.11, -5.104], [-7.693, 4.442, -5.104], [-1.923, 1.11, -5.104], [-3.846, 4.442, -5.104], [-3.846, -2.221, -5.104], [-5.77, -1.11, -4.318], [-7.693, 2.221, -4.318], [-3.846, 2.221, -4.318], [-5.77, 5.552, -4.318], [-7.693, -4.442, -4.318], [-1.923, 5.552, -4.318], [-1.923, -1.11, -4.318], [-5.77, -1.11, -1.963], [-7.693, 2.221, -1.963], [-3.846, 2.221, -1.963], [-5.77, 5.552, -1.963], [-7.693, -4.442, -1.963], [-1.923, 5.552, -1.963], [-1.923, -1.11, -1.963], [-3.846, 0.0, -1.178], [-5.77, 3.331, -1.178], [-1.923, 3.331, -1.178], [-3.846, 6.662, -1.178], [-5.77, -3.331, -1.178], [-7.693, 0.0, -1.178], [-1.923, 9.993, -1.178], [-3.846, 0.0, 1.178], [-5.77, 3.331, 1.178], [-1.923, 3.331, 1.178], [-3.846, 6.662, 1.178], [-5.77, -3.331, 1.178], [-7.693, 0.0, 1.178], [-1.923, 9.993, 1.178], [-1.923, 1.11, 1.963], [-3.846, 4.442, 1.963], [-7.693, -2.221, 1.963], [-1.923, 7.773, 1.963], [-3.846, -2.221, 1.963], [-5.77, 1.11, 1.963], [-7.693, 4.442, 1.963], [-1.923, 1.11, 4.318], [-3.846, 4.442, 4.318], [-7.693, -2.221, 4.318], [-1.923, 7.773, 4.318], [-3.846, -2.221, 4.318], [-5.77, 1.11, 4.318], [-7.693, 4.442, 4.318], [-7.693, -4.442, 5.104], [-1.923, 5.552, 5.104], [-5.77, -1.11, 5.104], [-7.693, 2.221, 5.104], [-1.923, -1.11, 5.104], [-3.846, 2.221, 5.104], [-5.77, 5.552, 5.104], [-7.687, -4.457, 7.446], [-5.793, 5.546, 7.455], [-3.836, 2.235, 7.464], [-7.688, 2.196, 7.462], [-1.921, 5.571, 7.468], [-1.928, -1.113, 7.477], [-5.777, -1.088, 7.472], [-1.894, 3.347, 8.205], [-5.773, 3.322, 8.226], [-5.788, -3.312, 8.214], [-3.879, 6.647, 8.249], [-9.599, 3.308, 8.241], [-3.84, 0.022, 8.276], [-7.696, -0.005, 8.319], [-1.823, 3.357, 10.547], [-5.791, -3.286, 10.551], [-5.764, 3.351, 10.583], [-3.869, 6.644, 10.618], [-9.569, 3.312, 10.595], [-3.798, 0.046, 10.66], [-7.699, -0.021, 10.734], [-3.78, 4.369, 11.367], [-1.808, 1.173, 11.416], [-7.67, 4.5, 11.381], [-3.886, -2.195, 11.459], [-1.994, 7.752, 11.484], [-5.76, 1.159, 11.511], [-7.651, -2.246, 11.593], [-2.662, 3.633, 13.486], [-5.848, 2.812, 13.592], [-5.04, -2.166, 13.594], [-0.645, 1.254, 13.617], [-3.099, 8.651, 13.61], [-4.609, 5.924, 13.691], [-6.628, 0.18, 13.702], [-3.621, 0.53, 13.71], [-1.488, 6.593, 13.712], [-5.744, -5.008, 13.704], [-7.643, -2.588, 14.17], [-8.372, 2.368, 14.876], [-4.105, 3.211, 15.566], [-3.142, -1.784, 15.624], [-2.181, 4.944, 15.636], [-1.666, 2.463, 15.663], [-5.107, -3.466, 15.716], [-6.514, 4.029, 15.776], [-5.568, -0.984, 15.761], [-1.238, -0.082, 15.8], [-5.984, 1.549, 15.859], [-2.657, 7.444, 15.878], [-7.945, -0.078, 16.119], [-6.998, -5.135, 16.1], [-4.589, 5.726, 16.72], [-3.609, 0.714, 16.749], [-4.416, -2.075, 17.982], [-5.345, 2.988, 17.958], [-7.041, 5.273, 17.957], [-6.051, 0.232, 17.981], [-1.9, -1.503, 17.988], [-2.81, 3.498, 17.91], [-8.437, 2.393, 18.014], [-7.458, -2.602, 17.909], [-2.136, 6.14, 17.95], [-1.169, 1.233, 17.947], [-4.576, 5.705, 19.267], [-3.614, 0.725, 19.266], [-7.937, -0.119, 19.809], [-6.989, -5.1, 19.859], [-1.205, -0.105, 20.136], [-2.175, 4.882, 20.145], [-2.654, 7.378, 20.156], [-1.696, 2.392, 20.144], [-6.506, 4.058, 20.136], [-5.534, -0.953, 20.158], [-6.021, 1.559, 20.154], [-5.061, -3.453, 20.165], [-3.126, -1.776, 20.482], [-4.101, 3.227, 20.455], [-8.423, 2.378, 21.035], [-7.464, -2.61, 21.029], [-0.563, 1.302, 22.375], [-1.526, 6.276, 22.297], [-3.161, 8.634, 22.345], [-2.182, 3.565, 22.343], [-5.738, -4.816, 22.402], [-6.701, 0.163, 22.308], [-4.582, 5.718, 22.366], [-3.636, 0.741, 22.264], [-6.006, 2.909, 22.335], [-5.029, -2.204, 22.348]]}}], "notes_on_the_results": {"notes": ["the search could add or remove atoms at the chemical potentials given, as if from a reservoir, and the interface energy includes what that gained; had the two crystals been their only source, with pure elements left over, the same cells would give 1.13 J/m², or less if those elements reacted in turn"]}, "run_times": ["structure search with the learned potential PET-MAD, 4 runs (138 to 200 atoms): 755 to 1,508 s each on 16 vCPUs (AMD EPYC).", "r²SCAN relaxation in our DFT code, 4 runs (138 to 200 atoms): 88 to 242 s each on 16 vCPUs (AMD EPYC).", "r²SCAN single point in our DFT code (138 atoms): 679 s on 16 vCPUs (AMD EPYC).", "r²SCAN single point in our DFT code, 2 runs (138 atoms): 142 to 156 s each on 16 vCPUs (AMD EPYC).", "r²SCAN single point in our DFT code (200 atoms): 172 s on 60 vCPUs (AMD EPYC)."]}